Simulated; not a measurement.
{"formula": "W4B3", "space_group": "C2/m", "property": "optical response and colour of a metal", "method": {"name": "r²SCAN", "program": "dft", "known_error": "In our tests on 21 metals, its reflectance near 633 nm missed the measured one by 4 percentage points in the median, but by 19 to 28 in copper, TiN and AuAl₂, and in an earlier test by 38 in VN."}, "notes": ["The spectrum is that of independent particles, without local fields or spin–orbit coupling. The free electrons' damping isn't calculated, but taken as 0.1 eV. The transitions between bands are smeared by 0.1 eV, and their lifetimes, which would smooth peaks and dips, are left out.", "A reflectance is a flat surface's at normal incidence, and the colour is that of its mirror reflection in daylight. They and ε are means over polarisations. The film is free-standing and has that mean ε, and the sunlight is AM1.5G. The sphere is far smaller than the wavelength, and a value for a range is a mean over photon energy.", "The lowest plasmon is taken as the first energy at which ε₁ rises through zero with an ε₂ under 2, or under 5 if that zero is sharp."], "values": {"unscreened_plasma_energy_of_free_electrons_eV": 6.62, "least_unscreened_plasma_energy_over_polarisations_eV": 6.25, "polarisation_of_plasmon_and_onset": "in the direction in which the crystal conducts best", "lowest_plasmon_eV": null, "interband_onset_eV": null, "reflectance_percent": {"450 nm": 46, "550 nm": 54, "633 nm": 64, "650 nm": 65}, "permittivity_at_633_nm": {"ε1": -9.7, "ε2": 17}, "interband_ε2": {"0.5 eV": 80, "0.75 eV": 50, "1 eV": 44, "1.25 eV": 32, "1.5 eV": 24, "2 eV": 16, "3 eV": 12, "5 eV": 13}, "plasmonic_quality_−ε1/ε2_at_633_nm": 0.56, "colour_CIELAB": {"L*": 79, "a*": 4, "b*": 10, "C*": 10}, "sunlight_absorbed_by_an_opaque_piece_percent": 34, "daylight_through_a_10_nm_film_percent": 29, "width_of_hyperbolic_range_eV": 0.0, "absorption_of_a_small_sphere_in_water_um2_per_um3": {"400 to 700 nm": 17, "700 to 1350 nm": 3.8}, "mean_interband_ε2_from_800_to_2500_nm": 42}, "structure": {"cell": {"a": 11.34, "b": 3.089, "c": 4.681, "beta": 100.93}, "sites": [["W", "4i", 0.1625, 0, 0.8296], ["W", "4i", 0.4243, 0, 0.7003], ["B", "2a", 0, 0, 0], ["B", "4i", 0.2346, 0, 0.3937]], "relaxed_in": "r²SCAN", "starting_structure": "a calculated one from the Alexandria database"}, "ground_state": {"method": "r²SCAN", "program": "dft", "energy_above_hull_meV_per_atom": 106, "magnetic_order": "none"}, "notes_on_the_results": {"notes": ["The free electrons' plasma energy is 6.62 eV (7.0 along c, 6.6 perpendicular to the bc plane and 6.2 along b). The plasmon is given for light polarised in the direction in which the crystal conducts best. That polarisation's ε₁ first rises through zero at 2.86 eV, but with an ε₂ of 11 that is too damped to count as a plasmon. That polarisation has no plasmon up to 24 eV.", "For light polarised in the direction in which the crystal conducts best, the ε₂ of the transitions between bands is already over 1 at 0.3 eV, the lowest energy that is looked at, so no onset is given.", "At 633 nm, by axis, ε is −14 + 19i perpendicular to the ab plane, −8.7 + 15i along a and −6.3 + 18i along b. Depending on the polarisation, the reflectance runs from 60 to 70%, a contrast of 10 points.", "The absorption of a small sphere of it in water has no strong, clear peak between 0.5 and 5 eV, but rises to 35 μm² per μm³ by 5 eV. The sphere's plasmon needs ε₁ near −3.5 and a small ε₂.", "From 5.27 eV to 7.19 eV, ε₁ is negative for one polarisation and positive for another, and that is the widest of several such stretches. But to count as hyperbolic it has to be larger in size than ε₂ in both, and no such range is 0.05 eV wide. Within that stretch it comes nearest at 6.12 eV, where ε is −1.4 + 12i at 44° from a and 1.2 + 11i along b."]}, "run_times": {"this_property": ["r²SCAN single point with independent-particle optics (7 atoms, 756 k-points, 47 empty bands): 31 min on 4 vCPUs (AMD EPYC)."]}}